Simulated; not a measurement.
{"formula": "Ti2RhPtCu2Al2", "space_group": "P-4m2", "property": "electric field gradients and quadrupole couplings", "method": {"name": "r²SCAN", "program": "dft", "known_error": "These runs use's own PAW data, which differ from the ground state's."}, "notes": ["The gradients are for atoms at rest. Vzz is the tensor's principal value of largest size. A coupling is the size of eQVzz/h, for the isotope's tabulated quadrupole moment Q (Stone, IAEA, INDC(NDS)-0833, 2021). A site's number counts its element's sites in the structure's order.", "Spin–orbit coupling is left out, which can move the gradients at and beside Pt. In our tests it moved some heavy elements' by next to nothing, and Bi's in Bi₂Se₃ by over half.", "We haven't compared a gradient at Pt with measurement, so the known error doesn't cover it."], "caution": "Some of these results are doubtful; see the notes after them.", "values": {"sites": {"Ti": {"Vzz_1e21_V_per_m2": -0.11, "asymmetry": 0.87, "isotope": "49Ti", "quadrupole_coupling_size_MHz": 0.666, "highest_NQR_line_MHz": 0.131}, "Rh": {"Vzz_1e21_V_per_m2": 0.07, "asymmetry": 0.0}, "Pt": {"Vzz_1e21_V_per_m2": -0.29, "asymmetry": 0.0, "Vzz_axis": "along c"}, "Cu1": {"Vzz_1e21_V_per_m2": 0.65, "asymmetry": 0.0, "isotope": "63Cu", "quadrupole_coupling_size_MHz": 3.44, "highest_NQR_line_MHz": 1.72}, "Cu2": {"Vzz_1e21_V_per_m2": -0.61, "asymmetry": 0.0, "isotope": "63Cu", "quadrupole_coupling_size_MHz": 3.26, "highest_NQR_line_MHz": 1.63}, "Al": {"Vzz_1e21_V_per_m2": -0.21, "asymmetry": 0.75, "isotope": "27Al", "quadrupole_coupling_size_MHz": 0.73, "highest_NQR_line_MHz": 0.201}}}, "structure": {"cell": {"a": 4.297, "c": 6.087}, "sites": [["Ti", "2g", 0, 0.5, 0.2459], ["Rh", "1a", 0, 0, 0], ["Pt", "1c", 0.5, 0.5, 0.5], ["Cu", "1b", 0.5, 0.5, 0], ["Cu", "1d", 0, 0, 0.5], ["Al", "2g", 0, 0.5, 0.753]], "relaxed_in": "r²SCAN", "starting_structure": "a calculated one from the Open Quantum Materials Database"}, "ground_state": {"method": "r²SCAN", "program": "dft", "energy_above_hull_meV_per_atom": 17, "magnetic_order": "none"}, "notes_on_the_results": {"notes": ["At Pt, a coarser mesh of k-points changes the gradient by 9%.", "By Löwdin's projections in the DFT code, Pt's d orbitals hold 8.96 electrons, and dxy + dx²−y² − (dxz + dyz)/2 − dz² is 0.00, with z along the axis of Vzz. These counts move charge from anions to cations, so they compare only between sites with like neighbours, and to about 0.03 electron. A positive imbalance makes Vzz more positive, but uneven p orbitals, which aren't counted, often outweigh it.", "The gradient at Pt is what is left of large parts that cancel.", "At Ti, Rh, Cu1, Cu2 and Al, a coarser mesh of k-points may change the gradient by up to a quarter, or by 0.04 × 10²¹ V/m² where it is small.", "Where the asymmetry is near 1, Vzz's sign and axis say little."]}, "run_times": {"this_property": ["r²SCAN single point with electric field gradients (8 atoms, 3,528 k-points): 2.5 min on 4 vCPUs (Intel Xeon).", "r²SCAN single point with electric field gradients on a coarser k-mesh as a check (8 atoms, 1,694 k-points): 76 s on 4 vCPUs (Intel Xeon).", "r²SCAN single point (8 atoms, 768 k-points): 37 s on 4 vCPUs (AMD EPYC).", "Together these used 18 vCPU-minutes."]}}